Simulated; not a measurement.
{"formula": "InAlP2", "space_group": "P-4m2", "property": "point defect", "of": {"defect": "P on Al's site"}, "method": {"name": "HSE06 supercell at one k-point, with the atoms relaxed from where r²SCAN left them after a search in PBEsol, and corrected for its size, with r²SCAN's changes of energy in a larger supercell of 96 atoms", "program": "VASP 6.6.1, with our DFT code for the band gap and the permittivities, and pydefect 0.10.1 for the correction", "known_error": "This sort of defect wasn't checked systematically, but donors' levels deeper than 0.1 eV were 0.3 eV from measured ones on average, and anion vacancies' 0.5 eV; those tests had no larger supercell and no relaxation in the hybrid."}, "notes": ["Only the nearest neighbours are listed, so longer bonds may be left out.", "The remaining notes are on the crystal's structure and ground state.", "The gap in r²SCAN is typically 20 to 30% too narrow, by our tests."], "caution": "Some of these results are doubtful; see the notes after them.", "structure": {"cell": {"a": 4.017, "c": 5.693}, "sites": [["In", "1a", 0, 0, 0], ["Al", "1c", 0.5, 0.5, 0.5], ["P", "2g", 0, 0.5, 0.2725]], "relaxed_in": "r²SCAN", "starting_structure": "a calculated one, made by putting other elements into a structure from the Materials Project or the Crystallography Open Database and relaxing it with the learned potential PET-OMat"}, "values": {"host_band_gap_eV": 2.27, "stable_charges": [2, 1, 0, -1], "transition_levels": [{"charges": "+2/+1", "above_valence_band_eV": 1.1, "below_conduction_band_eV": 1.17}, {"charges": "+1/0", "above_valence_band_eV": 1.3, "below_conduction_band_eV": 0.97}, {"charges": "0/-1", "above_valence_band_eV": 1.88, "below_conduction_band_eV": 0.4}], "capture_of_a_carrier": {"charge_before": 2, "captures": "electron", "zero_phonon_line_eV": 1.17, "relaxation_energy_eV": 0.33, "mean_phonon_energy_meV": 34, "huang_rhys_factor": 9.6, "classical_barrier_to_nonradiative_capture_eV": 0.55, "emission_peak_if_radiative_eV": 0.85, "emission_width_at_300_K_eV": 0.33}}, "ground_state": {"method": "r²SCAN", "program": "our DFT code", "energy_above_hull_meV_per_atom": 14, "magnetic_order": "none"}, "notes_on_the_results": {"notes": ["Charges from +2 to −2 were calculated, in a supercell of 48 atoms whose images lie 10.6 Å apart. There, at one mean-value k-point, away from Γ, VASP relaxed 15 defect structures with PBEsol, and then, with r²SCAN, the best at each charge that the defect held. A relaxation stops, often at its first step in the second functional, once it is predicted to gain under 4 meV more in the first or 8 meV in the second, and that gain is counted. One that runs out of steps may have up to 50 meV left. The size correction (after Kumagai and Oba) uses a static permittivity of 10.9.", "VASP then relaxed the perfect cell and five of the defect's structures in HSE06, on the same lattice. The perfect cell's atoms hardly moved. The valence-band top is the perfect cell's highest level, moved by r²SCAN's step from its k-point to the true top, and the gap of 2.3 eV is HSE06's by our DFT code.", "With r²SCAN, VASP also relaxed the states that are stable or nearly so in a larger supercell, of 96 atoms whose images lie 13.9 Å apart, and corrected them likewise. That changed their energies by −0.03 eV at +2, +0.10 eV at +1, +0.14 eV at 0, +0.09 eV at −1 and +0.07 eV at −2. HSE06 wasn't run in that cell, and its energies at those charges are given the same changes. A still larger cell might move a level by up to as much again, either way.", "As the Fermi level rises through the gap, the defect's charge goes from +2 to +1, then 0, then −1. (+2/+1) lies 1.10 eV above the valence-band top and 1.17 eV below the conduction-band bottom. (+1/0) lies 1.30 eV above the valence-band top and 0.97 eV below the conduction-band bottom. (0/−1) lies 1.88 eV above the valence-band top and 0.40 eV below the conduction-band bottom.", "Counting from the valence-band top, the study from r²SCAN's energies, in the same gap, has (+2/+1) at 1.00 eV; (+1/0) at 1.27 eV; (0/−1) at 1.82 eV.", "At a charge of +2, it has 4 P at 2.25 Å, where Al had 4 P at 2.39 Å. At a charge of +1, with one unpaired electron and 70% of the atoms' spin on three P, it has 4 P at 2.28 to 2.36 Å, where Al had 4 P at 2.39 Å. At a charge of 0, it has 4 P at 2.31 to 2.49 Å, where Al had 4 P at 2.39 Å. At a charge of −1, with one unpaired electron and 62% of the atoms' spin on two P, it has 3 P at 2.23 to 2.38 Å, where Al had 4 P at 2.39 Å (of which 1 P is now 3.37 Å away), and lies 1.1 Å off the site.", "The defect's own relaxation in HSE06 gained 0.01 eV at +2, 0.01 eV at +1, 0.00 eV at 0, 0.01 eV at −1 and 0.02 eV at −2.", "At a charge of +2 the defect can capture an electron from the conduction-band bottom, which frees 1.17 eV. The atoms then move, by 2.2 amu^½ Å in mass-weighted distance, and give 0.33 eV to phonons, so the emission peaks at 0.85 eV. Of that relaxation, 0.05 eV is the correction for the cell's size, mostly for the ions' polarisation beyond it. The motion and its forces are only those within the cell. By the forces that set off that motion, the phonons' mean energy is 34 meV, and so the Huang–Rhys factor is 9.6. That makes the band 0.25 eV wide at half its height in the cold, and 0.33 eV at 300 K. The two states' parabolas cross 0.55 eV up, which is the classical barrier to capture without light. Any error in HSE06's gap passes into these energies. Stiff modes rule the phonons' mean energy, so the Huang–Rhys factor is a lower bound. In our one test, HSE06 put the emission of C in GaN 0.6 eV too low.", "The charge +1 is stable by only 0.10 eV, which is within this method's error, so it may not be stable at all.", "The remaining notes are on the crystal's structure and ground state.", "Another structure of this formula, one from Alexandria in space group I-42d, lies 14 meV per atom below the crystal."]}, "run_times": {"this_property": ["Our DFT code, r²SCAN single point (4 atoms, 96 k-points): 8 s on 4 vCPUs (Intel Xeon Platinum 8259CL).", "Our DFT code, HSE06 single point with band energies (4 atoms, 108 k-points, bands at 2 k-points): 9 s on 16 vCPUs (AMD EPYC).", "Our DFT code, r²SCAN single point with band energies (4 atoms, 245 k-points, bands at 4 k-points): 7 s on 4 vCPUs (AMD EPYC 7R43).", "Our DFT code, r²SCAN DFPT Γ-point phonons, permittivity and Born charges with their ground state (4 atoms, 150 k-points, 700-point k-mesh for the density and further k-points of its own for the field's response): 51 s on 4 vCPUs (Intel Xeon).", "pydefect, finite-size charge corrections, 25 runs: 2 to 3 s each on 4 vCPUs (AMD EPYC), summing to 51 s.", "Its runs, timed or not, include those on the perfect crystal, and the semilocal search for the defect's structures."]}}